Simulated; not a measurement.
{"material": "amorphous B₁O₁.₀₉N₀.₂₇ on monolayer MoS₂", "family": "amorphous insulators on monolayer channels", "design": {"channel": "MoS2", "host": "B", "guest": null, "share": 0.5, "nitrogen": 0.2}, "what": "one periodic stack of amorphous B₁O₁.₀₉N₀.₂₇ and monolayer MoS₂, with two interfaces", "formula": "Mo12B64H8N18O73S24", "method": "A stack is periodic, with one perfect trigonal prismatic sheet of 12 formula units between the two faces of a film of the insulator. The film was melted and quenched alone by the learned potential PET-MAD, with every mass set to 25 u, and four hydrogens on each face, which extra anions balance (two H₂O in an oxide). Restraints kept it within 21 Å, the anions apart, and each hydrogen on an anion near its face. That potential, with D3's dispersion, laid the sheet on the film and set the stack's height. Then r²SCAN+rVV10 relaxed its atoms for up to about eight steps at Γ, and r²SCAN at one other k-point lined up the sheet and the film's middle by the potentials at their atoms. The insulator's edges are medians over 6 cells of the glass alone, which PET-MAD quenched and r²SCAN relaxed. They are from PBE0 with 1/ε∞ of exact exchange, in one snapshot of PET-MAD's zero-point and 300 K vibrations. The sheet is cut from the 2H crystal, as r²SCAN+rVV10 relaxes that. Its edges are the free sheet's in HSE06, each moved as spin–orbit coupling moves r²SCAN's. The code is our DFT code, but for the crystal, the spin–orbit shifts and the glass's ε∞, which are VASP's.", "check_against_measurements": {"summary": "This method failed its check, against 20 barriers for holes by photoemission on MoS₂ and WS₂ of one or more layers. A change of insulator was 1.31 eV off (root mean square), where 0.5 was allowed and predicting no change gives 1.28. The values were 1.0 eV off, and the worst, one each of TiO₂ and ZnO, 2.5 eV. Three changes of channel on silica were 0.95 eV off, against 0.57. Six conduction edges by internal photoemission were from 0.4 eV too low to 1.4 eV too high. These figures are from before hydrogen was tethered to the anions in the melt. The channel's gap, which the barrier for electrons subtracts, is unchecked, as are the density, the permittivity and the bonds.", "properties": {}}, "caveats": ["The barriers rest on the dipoles of the film's faces, which the potential and the assumed amount of hydrogen set, and the standard errors leave that out. The potential feels no long-range field, and nothing keeps a film unpolarised. So a stack's barriers are for the film's middle, between faces whose own can differ by 2 eV. An insulator that is grown on a sheet may meet it quite differently, and its screening of the sheet's gap isn't included.", "A stack has a gap if r²SCAN gives it over 0.3 eV at its one k-point. The others are averaged in, and the mean is unsound if they are the majority.", "By our own rule, a cell is partly crystallised if its cations' strongest Bragg peak is over half a perfect crystal's. Glassy ones have 0.15 to 0.4 of it, and some lie between.", "The hybrid's gaps of these glasses can miss those of real films by about 2 eV either way. Silica's is 9.9 eV against a measured 8.9 (Afanas'ev and Stesmans, 2000).", "The quick quench leaves defects in some films, such as molecules of water, or silicon with under four anions."], "this_stack": {"electron_barrier_ev": 2.97, "hole_barrier_ev": 3.307, "r2scan_gap_at_one_k_point_ev": 1.259}, "mean_of_all_stacks": {"electron_barrier_ev": 3.092, "hole_barrier_ev": 3.188, "percent_with_a_gap": 93.75}, "partly_crystallised": false, "strongest_bragg_peak_of_the_cations": 0.139, "closest_pair_across_without_hydrogen": {"atoms": "S–O", "angstrom": 2.86}, "hydrogens_on_no_anion": 0, "quench_ps": 15.0, "structure_from_learned_potential": {"lattice_angstrom": [[11.0, 0.0, 0.0], [-5.5, 9.526, 0.0], [0.0, 0.0, 26.905]], "sites_fractional": [["Mo", 0.1741, 0.6645, 0.0604], ["S", 0.8403, 0.3308, 0.0029], ["S", 0.8408, 0.3312, 0.1184], ["Mo", 0.3406, 0.9981, 0.0603], ["S", 0.0079, 0.664, 0.0024], ["S", 0.0075, 0.6645, 0.118], ["Mo", 0.1748, 0.1646, 0.0602], ["S", 0.8419, 0.8302, 0.0018], ["S", 0.8411, 0.8309, 0.1176], ["Mo", 0.3413, 0.4975, 0.0603], ["S", 0.0092, 0.1657, 0.0022], ["S", 0.0078, 0.1635, 0.1175], ["Mo", 0.5075, 0.83, 0.0598], ["S", 0.1748, 0.4988, 0.0029], ["S", 0.1746, 0.498, 0.1182], ["Mo", 0.5076, 0.3317, 0.0602], ["S", 0.1745, 0.9979, 0.0023], ["S", 0.174, 0.9979, 0.118], ["Mo", 0.6751, 0.6641, 0.0598], ["S", 0.341, 0.3315, 0.0025], ["S", 0.3411, 0.3313, 0.1181], ["Mo", 0.8433, 0.9971, 0.0593], ["S", 0.5077, 0.6634, 0.002], ["S", 0.5087, 0.6646, 0.1178], ["Mo", 0.674, 0.1649, 0.0604], ["S", 0.3403, 0.8312, 0.0025], ["S", 0.3416, 0.8319, 0.1179], ["Mo", 0.8408, 0.4978, 0.0604], ["S", 0.5072, 0.1646, 0.0025], ["S", 0.5072, 0.1651, 0.1181], ["Mo", 0.0078, 0.8308, 0.0601], ["S", 0.6748, 0.4975, 0.0022], ["S", 0.6744, 0.4983, 0.118], ["Mo", 0.0078, 0.3309, 0.0604], ["S", 0.6752, 0.9984, 0.0028], ["S", 0.6772, 0.9973, 0.1164], ["B", 0.3523, 0.8953, 0.4182], ["O", 0.9621, 0.4101, 0.896], ["O", 0.973, 0.837, 0.7424], ["B", 0.2137, 0.8117, 0.8162], ["O", 0.4344, 0.9167, 0.5247], ["B", 0.6375, 0.016, 0.7815], ["B", 0.4615, 0.2273, 0.6667], ["O", 0.3007, 0.346, 0.2715], ["O", 0.1855, 0.3693, 0.349], ["N", 0.4211, 0.8496, 0.7019], ["B", 0.5705, 0.8489, 0.8536], ["B", 0.3402, 0.7097, 0.6807], ["B", 0.201, 0.0792, 0.6484], ["B", 0.0053, 0.434, 0.4172], ["O", 0.0217, 0.2403, 0.7716], ["O", 0.8101, 0.4864, 0.6923], ["O", 0.0811, 0.225, 0.5965], ["B", 0.9786, 0.5537, 0.336], ["O", 0.6292, 0.5607, 0.6053], ["O", 0.6338, 0.9501, 0.888], ["B", 0.0976, 0.4535, 0.8832], ["O", 0.1831, 0.4693, 0.5814], ["B", 0.4395, 0.3895, 0.2862], ["O", 0.911, 0.993, 0.7728], ["O", 0.8091, 0.0088, 0.284], ["O", 0.9647, 0.5419, 0.5442], ["B", 0.2918, 0.3721, 0.3222], ["O", 0.2678, 0.5267, 0.7934], ["O", 0.8757, 0.6511, 0.8667], ["O", 0.2259, 0.7854, 0.4365], ["O", 0.5701, 0.3965, 0.4529], ["O", 0.6612, 0.0238, 0.3915], ["B", 0.0692, 0.201, 0.6455], ["B", 0.6613, 0.3031, 0.5259], ["O", 0.8079, 0.7933, 0.2787], ["O", 0.2851, 0.6093, 0.4422], ["B", 0.6012, 0.4742, 0.5641], ["O", 0.3117, 0.9817, 0.7348], ["B", 0.0785, 0.6606, 0.5601], ["B", 0.0733, 0.2941, 0.7272], ["O", 0.444, 0.5215, 0.4497], ["O", 0.5502, 0.413, 0.2586], ["B", 0.499, 0.0372, 0.4948], ["N", 0.1553, 0.3643, 0.888], ["O", 0.0581, 0.7277, 0.5995], ["N", 0.7909, 0.2638, 0.672], ["O", 0.6065, 0.0412, 0.2134], ["B", 0.7253, 0.7694, 0.3948], ["O", 0.4225, 0.5723, 0.6049], ["O", 0.1777, 0.5874, 0.864], ["O", 0.7635, 0.6725, 0.4035], ["B", 0.289, 0.3684, 0.8832], ["O", 0.6694, 0.434, 0.8684], ["O", 0.4049, 0.2152, 0.7666], ["N", 0.7112, 0.8411, 0.3518], ["B", 0.2966, 0.0823, 0.7606], ["B", 0.5797, 0.0422, 0.2629], ["O", 0.5481, 0.0474, 0.7562], ["B", 0.3835, 0.8772, 0.3187], ["N", 0.0314, 0.5397, 0.4563], ["O", 0.4918, 0.9185, 0.2854], ["B", 0.6801, 0.8717, 0.6652], ["B", 0.1051, 0.2152, 0.8851], ["B", 0.1402, 0.4623, 0.3383], ["B", 0.517, 0.4709, 0.4754], ["O", 0.297, 0.7574, 0.8042], ["N", 0.0258, 0.4699, 0.3641], ["N", 0.9758, 0.2101, 0.2375], ["O", 0.425, 0.4681, 0.8794], ["B", 0.9408, 0.3494, 0.6692], ["O", 0.2201, 0.5651, 0.3046], ["O", 0.2512, 0.7938, 0.2967], ["O", 0.0203, 0.4879, 0.6702], ["B", 0.1705, 0.6545, 0.2916], ["O", 0.647, 0.3603, 0.7838], ["B", 0.9371, 0.6348, 0.258], ["O", 0.4268, 0.4075, 0.3376], ["O", 0.2676, 0.9421, 0.8385], ["O", 0.5827, 0.1628, 0.5197], ["B", 0.8167, 0.1466, 0.6713], ["B", 0.4999, 0.7804, 0.7198], ["N", 0.5762, 0.2866, 0.6979], ["B", 0.927, 0.4914, 0.4963], ["B", 0.184, 0.65, 0.4488], ["O", 0.486, 0.7072, 0.8645], ["O", 0.2791, 0.93, 0.5814], ["B", 0.5441, 0.049, 0.3918], ["O", 0.6621, 0.6491, 0.872], ["O", 0.6936, 0.3834, 0.3179], ["O", 0.9748, 0.1063, 0.8803], ["O", 0.1197, 0.9412, 0.6371], ["O", 0.6321, 0.3683, 0.5651], ["B", 0.7236, 0.3446, 0.6855], ["B", 0.1551, 0.8664, 0.6064], ["N", 0.0197, 0.5845, 0.2837], ["O", 0.6433, 0.777, 0.6284], ["B", 0.7031, 0.4141, 0.45], ["B", 0.5211, 0.6062, 0.8726], ["B", 0.0713, 0.3294, 0.4777], ["B", 0.3103, 0.8563, 0.5474], ["B", 0.6529, 0.3354, 0.8341], ["B", 0.5428, 0.2847, 0.751], ["N", 0.3453, 0.1657, 0.6439], ["N", 0.3916, 0.6362, 0.7145], ["O", 0.2075, 0.7181, 0.5372], ["O", 0.0386, 0.8991, 0.8593], ["B", 0.9855, 0.7611, 0.8448], ["B", 0.4257, 0.9607, 0.7305], ["B", 0.0166, 0.9634, 0.7655], ["O", 0.7948, 0.5472, 0.251], ["O", 0.9831, 0.9927, 0.235], ["N", 0.9942, 0.7748, 0.2387], ["B", 0.1622, 0.9765, 0.8307], ["O", 0.5892, 0.1869, 0.3716], ["N", 0.7744, 0.3911, 0.4904], ["O", 0.2373, 0.2216, 0.8831], ["O", 0.637, 0.1714, 0.2839], ["B", 0.7715, 0.8793, 0.3041], ["O", 0.7564, 0.0155, 0.655], ["B", 0.0983, 0.3343, 0.5665], ["B", 0.8191, 0.5933, 0.3874], ["O", 0.2802, 0.6639, 0.6357], ["B", 0.6832, 0.4468, 0.276], ["O", 0.2128, 0.3808, 0.4752], ["O", 0.0156, 0.2954, 0.5248], ["B", 0.9007, 0.1098, 0.7772], ["O", 0.645, 0.2134, 0.8472], ["O", 0.5847, 0.8888, 0.8048], ["N", 0.161, 0.0443, 0.7855], ["O", 0.9227, 0.6342, 0.3534], ["B", 0.5641, 0.6369, 0.6135], ["B", 0.7319, 0.5764, 0.869], ["O", 0.2007, 0.4032, 0.7171], ["N", 0.9827, 0.2405, 0.6783], ["O", 0.7797, 0.4679, 0.4085], ["N", 0.0622, 0.7372, 0.8044], ["B", 0.0233, 0.7489, 0.7536], ["B", 0.9538, 0.5552, 0.6915], ["O", 0.7783, 0.1107, 0.778], ["B", 0.9219, 0.0701, 0.2516], ["N", 0.4662, 0.0143, 0.4434], ["O", 0.0383, 0.6739, 0.7159], ["B", 0.6813, 0.9159, 0.3916], ["O", 0.6417, 0.8356, 0.7141], ["N", 0.4058, 0.9234, 0.3682], ["O", 0.1199, 0.1319, 0.6706], ["B", 0.6358, 0.24, 0.3265], ["B", 0.9262, 0.8543, 0.2493], ["O", 0.9939, 0.3113, 0.4352], ["B", 0.2903, 0.523, 0.7437], ["B", 0.2971, 0.5668, 0.6078], ["O", 0.6911, 0.8365, 0.4317], ["B", 0.3141, 0.5058, 0.4553], ["B", 0.2529, 0.6232, 0.8212], ["O", 0.5403, 0.5034, 0.5251], ["H", 0.0992, 0.8322, 0.2347], ["H", 0.0674, 0.2646, 0.2194], ["H", 0.5563, 0.9468, 0.2008], ["H", 0.9307, 0.2657, 0.2483], ["H", 0.6242, 0.9214, 0.9224], ["H", 0.6655, 0.2068, 0.8816], ["H", 0.939, 0.4833, 0.8913], ["H", 0.9709, 0.0163, 0.8793]]}, "structure_after_r2scan": {"lattice_angstrom": [[11.0, 0.0, 0.0], [-5.5, 9.526, 0.0], [0.0, 0.0, 26.905]], "sites_fractional": [["Mo", 0.2052, 0.6541, 0.0606], ["S", 0.8718, 0.3211, 0.0031], ["S", 0.8709, 0.3199, 0.1192], ["Mo", 0.3722, 0.9875, 0.0602], ["S", 0.0385, 0.6536, 0.0025], ["S", 0.0388, 0.6543, 0.1189], ["Mo", 0.2058, 0.1542, 0.0605], ["S", 0.873, 0.8204, 0.0018], ["S", 0.8717, 0.8206, 0.1182], ["Mo", 0.3716, 0.4869, 0.0602], ["S", 0.0402, 0.1558, 0.003], ["S", 0.0383, 0.1533, 0.1185], ["Mo", 0.5384, 0.8202, 0.0593], ["S", 0.2042, 0.4871, 0.0026], ["S", 0.2057, 0.4875, 0.1187], ["Mo", 0.5387, 0.3208, 0.0602], ["S", 0.2051, 0.9872, 0.0024], ["S", 0.2057, 0.9874, 0.1185], ["Mo", 0.7057, 0.6543, 0.0599], ["S", 0.3718, 0.3203, 0.0022], ["S", 0.3724, 0.321, 0.1186], ["Mo", 0.8731, 0.987, 0.0596], ["S", 0.5381, 0.6527, 0.0016], ["S", 0.5388, 0.6545, 0.1179], ["Mo", 0.7054, 0.1541, 0.0605], ["S", 0.3703, 0.8202, 0.002], ["S", 0.3733, 0.8213, 0.1183], ["Mo", 0.8719, 0.4873, 0.0609], ["S", 0.539, 0.1541, 0.0021], ["S", 0.5387, 0.1542, 0.1184], ["Mo", 0.0387, 0.8205, 0.0605], ["S", 0.706, 0.4874, 0.0024], ["S", 0.7047, 0.4878, 0.1185], ["Mo", 0.0382, 0.3208, 0.061], ["S", 0.7068, 0.9888, 0.0018], ["S", 0.7059, 0.9852, 0.1166], ["B", 0.373, 0.9463, 0.4092], ["O", 0.9221, 0.3286, 0.8871], ["O", 0.9166, 0.7756, 0.761], ["B", 0.1791, 0.764, 0.827], ["O", 0.432, 0.9732, 0.5193], ["B", 0.5952, 0.968, 0.7871], ["B", 0.415, 0.2107, 0.6816], ["O", 0.345, 0.4089, 0.2662], ["O", 0.2268, 0.4287, 0.3432], ["N", 0.3786, 0.812, 0.7067], ["B", 0.5236, 0.7718, 0.8527], ["B", 0.2996, 0.6765, 0.6831], ["B", 0.1596, 0.066, 0.6532], ["B", 0.0338, 0.4832, 0.4073], ["O", 0.9739, 0.1856, 0.7615], ["O", 0.7668, 0.4582, 0.7079], ["O", 0.0301, 0.2052, 0.5885], ["B", 0.0163, 0.611, 0.3294], ["O", 0.6056, 0.5698, 0.601], ["O", 0.5668, 0.8507, 0.8942], ["B", 0.0629, 0.3845, 0.8812], ["O", 0.1406, 0.4512, 0.5812], ["B", 0.4817, 0.447, 0.2821], ["O", 0.869, 0.9479, 0.7842], ["O", 0.8776, 0.0939, 0.2894], ["O", 0.9784, 0.5694, 0.5337], ["B", 0.3345, 0.4326, 0.3172], ["O", 0.2063, 0.4716, 0.7906], ["O", 0.8474, 0.6073, 0.8845], ["O", 0.2435, 0.8362, 0.4264], ["O", 0.5815, 0.4418, 0.4451], ["O", 0.6894, 0.0781, 0.3963], ["B", 0.0105, 0.1742, 0.6367], ["B", 0.6809, 0.3521, 0.5138], ["O", 0.8672, 0.8736, 0.2823], ["O", 0.3038, 0.6619, 0.4337], ["B", 0.6037, 0.5083, 0.5555], ["O", 0.2684, 0.9398, 0.7418], ["B", 0.0887, 0.6838, 0.5533], ["B", 0.0202, 0.2535, 0.7187], ["O", 0.4542, 0.5655, 0.4416], ["O", 0.5919, 0.4678, 0.255], ["B", 0.5069, 0.0878, 0.4869], ["N", 0.1239, 0.2982, 0.8865], ["O", 0.0637, 0.7335, 0.5968], ["N", 0.7388, 0.2434, 0.6743], ["O", 0.6836, 0.0766, 0.2141], ["B", 0.7918, 0.8519, 0.3983], ["O", 0.3807, 0.5454, 0.6007], ["O", 0.1449, 0.5247, 0.8685], ["O", 0.8417, 0.7635, 0.4053], ["B", 0.2524, 0.2941, 0.8811], ["O", 0.6623, 0.3755, 0.8828], ["O", 0.3584, 0.1647, 0.7804], ["N", 0.7715, 0.9206, 0.3556], ["B", 0.2503, 0.033, 0.771], ["B", 0.6283, 0.0822, 0.2592], ["O", 0.5021, 0.9998, 0.7648], ["B", 0.4253, 0.9253, 0.312], ["N", 0.0489, 0.5878, 0.4453], ["O", 0.5405, 0.9594, 0.2823], ["B", 0.625, 0.8469, 0.6668], ["B", 0.0657, 0.1484, 0.8917], ["B", 0.1766, 0.5167, 0.3306], ["B", 0.5288, 0.517, 0.4671], ["O", 0.2588, 0.7075, 0.8122], ["N", 0.0603, 0.5214, 0.3553], ["N", 0.0319, 0.2853, 0.2353], ["O", 0.3888, 0.3871, 0.8714], ["B", 0.8873, 0.3278, 0.6669], ["O", 0.2557, 0.6207, 0.2971], ["O", 0.2967, 0.8518, 0.2864], ["O", 0.9685, 0.4658, 0.6709], ["B", 0.2089, 0.7124, 0.2839], ["O", 0.601, 0.3015, 0.7995], ["B", 0.9778, 0.7043, 0.2542], ["O", 0.4678, 0.464, 0.3334], ["O", 0.235, 0.8959, 0.8476], ["O", 0.6049, 0.211, 0.5104], ["B", 0.7618, 0.1248, 0.6712], ["B", 0.4561, 0.7388, 0.7236], ["N", 0.5304, 0.2576, 0.7127], ["B", 0.9423, 0.5343, 0.484], ["B", 0.2007, 0.7011, 0.4385], ["O", 0.4483, 0.6252, 0.853], ["O", 0.2727, 0.9526, 0.5822], ["B", 0.5714, 0.0986, 0.3868], ["O", 0.6245, 0.5731, 0.8701], ["O", 0.7449, 0.4302, 0.3075], ["O", 0.9324, 0.0445, 0.8929], ["O", 0.1065, 0.9278, 0.6434], ["O", 0.6491, 0.4146, 0.5532], ["B", 0.6762, 0.3193, 0.697], ["B", 0.1513, 0.8713, 0.6078], ["N", 0.0581, 0.6477, 0.2773], ["O", 0.581, 0.7627, 0.627], ["B", 0.717, 0.467, 0.4383], ["B", 0.4838, 0.5267, 0.8655], ["B", 0.0877, 0.371, 0.4707], ["B", 0.312, 0.8967, 0.5431], ["B", 0.6066, 0.2684, 0.8489], ["B", 0.4965, 0.2376, 0.7658], ["N", 0.2994, 0.1692, 0.6593], ["N", 0.3463, 0.5966, 0.7167], ["O", 0.2192, 0.7561, 0.531], ["O", 0.0104, 0.8523, 0.874], ["B", 0.955, 0.7142, 0.8605], ["B", 0.3818, 0.9184, 0.7372], ["B", 0.9686, 0.9088, 0.7794], ["O", 0.8337, 0.6204, 0.2492], ["O", 0.0393, 0.0689, 0.2362], ["N", 0.0376, 0.8447, 0.2351], ["B", 0.1287, 0.9316, 0.8433], ["O", 0.6241, 0.2362, 0.3632], ["N", 0.7906, 0.44, 0.4773], ["O", 0.1951, 0.147, 0.8885], ["O", 0.6583, 0.2115, 0.2748], ["B", 0.8353, 0.962, 0.3085], ["O", 0.6926, 0.9908, 0.6606], ["B", 0.0659, 0.3224, 0.5592], ["B", 0.8654, 0.6647, 0.3836], ["O", 0.2448, 0.6375, 0.6376], ["B", 0.7271, 0.505, 0.2712], ["O", 0.2297, 0.4452, 0.4764], ["O", 0.0138, 0.299, 0.5126], ["B", 0.8572, 0.063, 0.7774], ["O", 0.5672, 0.1347, 0.8612], ["O", 0.5478, 0.8386, 0.8079], ["N", 0.1157, 0.9893, 0.7967], ["O", 0.968, 0.694, 0.3501], ["B", 0.522, 0.6256, 0.6099], ["B", 0.7069, 0.5153, 0.8791], ["O", 0.1467, 0.3678, 0.711], ["N", 0.9271, 0.2155, 0.6709], ["O", 0.7867, 0.5288, 0.3965], ["N", 0.0253, 0.6867, 0.8188], ["B", 0.9801, 0.6971, 0.7694], ["B", 0.9103, 0.5252, 0.7016], ["O", 0.7354, 0.0659, 0.7813], ["B", 0.9821, 0.1491, 0.2536], ["N", 0.4786, 0.0675, 0.4359], ["O", 0.0021, 0.633, 0.7294], ["B", 0.729, 0.9838, 0.3955], ["O", 0.5973, 0.796, 0.7149], ["N", 0.4391, 0.9701, 0.3613], ["O", 0.0535, 0.099, 0.6626], ["B", 0.6709, 0.2855, 0.3176], ["B", 0.9796, 0.9301, 0.2502], ["O", 0.0235, 0.3619, 0.4261], ["B", 0.237, 0.4788, 0.7412], ["B", 0.2573, 0.5435, 0.6066], ["O", 0.749, 0.9103, 0.4358], ["B", 0.3292, 0.5593, 0.45], ["B", 0.2088, 0.5677, 0.8238], ["O", 0.5515, 0.55, 0.5171], ["H", 0.1423, 0.8987, 0.2292], ["H", 0.1282, 0.3404, 0.2203], ["H", 0.6541, 0.9802, 0.2068], ["H", 0.991, 0.3441, 0.2474], ["H", 0.5493, 0.7996, 0.925], ["H", 0.5791, 0.1208, 0.8959], ["H", 0.8935, 0.3983, 0.8859], ["H", 0.9238, 0.9525, 0.8951]]}, "definitions": "The barrier for holes is the channel's valence edge less the insulator's, and that for electrons is the insulator's conduction edge less the channel's. By our own rule, the glass's valence edge passes over one filled level for every 20 anions, which in oxides usually puts it 0.2 to 0.7 eV under the highest, and with nitrogen can put it further. Its conduction edge passes over up to as many empty levels that are spread over fewer than ten atoms.", "run_times": ["r²SCAN and HSE06 on the channel in our DFT code, 2 runs (3 to 12 atoms): 8 to 30 s each on 16 vCPUs (AMD EPYC, Intel Xeon).", "melt, quench and vibrations of the glass with PET-MAD, 6 runs (137 atoms): 1,628 to 3,449 s each on 4 vCPUs (AMD EPYC, Intel Xeon).", "r²SCAN relaxation of the glass in our DFT code, 6 runs (137 atoms): 357 to 791 s each on 16 vCPUs (AMD EPYC, Intel Xeon).", "levels of the glass in our DFT code, once with HSE06 and twice with dielectric-dependent PBE0, 6 runs (137 atoms): 206 to 301 s each on 16 vCPUs (AMD EPYC).", "melt and quench of the film with PET-MAD, 16 runs (163 atoms): 1,850 to 3,178 s each on 4 vCPUs (AMD EPYC).", "relaxation of the sheet on the film with PET-MAD and D3, 16 runs (199 atoms): 278 to 2,195 s each on 4 vCPUs (AMD EPYC, Intel Xeon).", "r²SCAN+rVV10 relaxation of the stack in our DFT code, 16 runs (199 atoms): 59 to 230 s each on 16 vCPUs (AMD EPYC, Intel Xeon)."]}